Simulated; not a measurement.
{"formula": "CuPtCl5", "space_group": "C2/c", "property": "band gap", "method": {"name": "HSE06, without phonons or spin–orbit coupling", "program": "dft", "known_error": "In our tests HSE06 left no gap in two magnets that are measured to have one of about 1 eV or more."}, "notes": ["The calculation keeps the crystal's symmetry, so it could miss a gap that needs orbitals or charges to order, or atoms to pair.", "The remaining notes are on the crystal's structure and ground state.", "r²SCAN binds monovalent Cu in halides too weakly against divalent Cu and the metal, by 0.3 to 0.5 eV for each Cu atom in our tests against measurement. So it makes the real CuCl, CuBr and CuI unstable, and halides with less Cu too stable.", "Without a U, r²SCAN+rVV10 can turn an insulating oxide or halide with moments into a metal.", "r²SCAN+rVV10 can give a metal moments that are too large, or that the real one lacks, and can choose the wrong order."], "caution": "The crystal's structure or ground state is in some doubt; see the notes after the results.", "structure": {"cell": {"a": 8.915, "b": 8.853, "c": 9.324, "beta": 119.09}, "sites": [["Cu", "4e", 0, 0.3692, 0.25], ["Pt", "4a", 0, 0, 0], ["Cl", "4e", 0, 0.926, 0.25], ["Cl", "8f", 0.0494, 0.2569, 0.4831], ["Cl", "8f", 0.2065, 0.4468, 0.8552]], "relaxed_in": "r²SCAN+rVV10", "starting_structure": "a calculated one from the Alexandria database"}, "values": {"band_gap_eV": 0.0, "sizes_of_the_largest_moments_within_atomic_spheres_μB": {"Cu": 0.25}}, "ground_state": {"method": "r²SCAN+rVV10", "program": "dft", "energy_above_hull_meV_per_atom": 67, "band_gap_eV": 0.0, "band_gap_with_spin_orbit_eV": 0.0, "magnetic_order": "ferromagnetic", "kind_of_order_is_decided_in_this_method": false}, "notes_on_the_results": {"notes": ["Neither spin has a gap at the Fermi level in HSE06.", "The remaining notes are on the crystal's structure and ground state.", "The magnetic order is undecided, since the lowest states are too close to rank with confidence."]}, "run_times": {"this_property": ["HSE06 single point with band energies (14 atoms, 54 k-points, bands at 9 k-points, spin-polarised): 2.4 min on 16 vCPUs (Intel Xeon).", "PBEsol+U single point (14 atoms, 9 k-points, spin-polarised): 11 s on 4 vCPUs (Intel Xeon).", "HSE06 single point (14 atoms, 54 k-points, spin-polarised): 1.9 min on 16 vCPUs (Intel Xeon).", "Together these used 69 vCPU-minutes."]}}